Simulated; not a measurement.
{"formula": "VPt3", "space_group": "I4/mmm", "property": "lattice thermal conductivity", "of": {"temperature_K": 300}, "method": {"name": "the phonons' Boltzmann equation with three-phonon, four-phonon and isotope scattering but none by electrons or spins, and wave-like tunnelling between branches, on forces from r²SCAN", "program": "The DFT code, phono3py 4.13 and FourPhonon 1.3, with our own scripts for the force constants", "known_error": "In our test on six metals, against the lattice's part in published calculations that have the electrons' scattering, three came within 15% and three were about 2 to 4 times too high, and four carbides and nitrides that we checked for their high values were 4 to 9 times too high."}, "notes": ["The conductivity is a mean over directions, for the perfect lattice as it is at 0 K, whether or not that survives to this temperature.", "The force constants were fitted to the forces in 70 randomly displaced supercells, without the long-range forces of Born charges, which need a gap.", "In r²SCAN the crystal has no gap, or one of under 0.1 eV. Heat that electrons carry, which is most of a good metal's, is left out, and so is their scattering of phonons. In our test, InAs, InSb and black phosphorus, whose calculated gaps are under 0.1 eV, came within 13% of their measured conductivities. Cu, TiC and θ-TaN came within 15% of the lattice's part in published calculations that have that scattering, but W was 4 times as high. Al was about 2 to 3.5 times as high as published even without it. TiN, HfN, TaC and NbC, which were checked for their high values, were 4 to 9 times as high as published lattice parts.", "The strongest bonds set the cubic forces' share, which says little of a loosely held atom.", "The carriers' medians are weighted by the heat that each mode carries, and that of the free path needn't be the product of the other two. These medians follow whichever modes still carry the heat, so more scattering can raise them.", "Branches are counted from the lowest at each wavevector.", "The phonons' mesh has 4,046 wavevectors, and a listed mode's share of the heat is that of all its equivalent wavevectors together. The modes nearest Γ also stand for the longer waves that the mesh misses, so their shares, and those of the lowest frequencies, depend on the mesh.", "Tunnelling between branches is in the conductivity, and is left out of the shares of the heat and of the medians. Tunnelling isn't calculated again for any figure in grains, with one isotope or without four-phonon scattering.", "The grains' walls are taken to scatter every phonon.", "The heat capacity and the diffusivity too are the vibrations' alone.", "The supercells' electrons are smeared by 0.2 eV, which weakens any anomaly that comes from the Fermi surface.", "Wavevectors q are in the reciprocal axes of the conventional cell.", "The values leave out spin–orbit coupling.", "The remaining notes are on the crystal's structure and ground state.", "r²SCAN can give a metal moments that are too large, or that the real one lacks, and can choose the wrong order."], "caution": "Some of these results are doubtful; see the notes after them.", "values": {"conductivity_W_per_m_K": 6.1, "conductivity_by_axis_W_per_m_K": {"a": 6.3, "b": 6.3, "c": 5.7}, "isotopically_pure_conductivity_W_per_m_K": 6.1, "conductivity_in_100_nm_grains_W_per_m_K": 4.7, "lattice_thermal_diffusivity_mm2_per_s": 2.3, "isochoric_heat_capacity_MJ_per_m3_K": 2.7, "heat_carriers": {"median_free_path_nm": 13, "median_speed_km_per_s": 1.8, "median_lifetime_ps": 7.0, "percent_of_heat_capacity_that_carries_half_the_heat": 3.8}, "frequency_below_which_heat_is_carried_cm-1": {"50%": 72, "90%": 153}, "percent_of_heat_by_frequency_cm-1": {"0 to 20": 5, "20 to 40": 18, "40 to 60": 15, "60 to 80": 19, "80 to 100": 10, "100 to 120": 11, "120 to 140": 9, "140 to 160": 7, "160 to 180": 3, "over 180": 5}, "percent_of_heat_by_branch": {"1": 21, "2": 18, "3": 27, "4": 8, "5": 5, "6": 5, "7 to 12": 15}, "modes_that_carry_the_most_heat": [{"branch": 3, "at": "q = (1/17, 0, 0)", "equivalent_wavevectors": 4, "frequency_cm-1": 22, "speed_km_per_s": 4.3, "lifetime_ps": 130, "percent_of_heat": 4.8}, {"branch": 3, "at": "q = (1/17, 0, 1/7)", "equivalent_wavevectors": 8, "frequency_cm-1": 38, "speed_km_per_s": 4.5, "lifetime_ps": 26, "percent_of_heat": 2.0}, {"branch": 3, "at": "q = (0, 0, 1/7)", "equivalent_wavevectors": 2, "frequency_cm-1": 27, "speed_km_per_s": 4.4, "lifetime_ps": 69, "percent_of_heat": 1.7}, {"branch": 1, "at": "q = (1/17, 0, 1/7)", "equivalent_wavevectors": 8, "frequency_cm-1": 17, "speed_km_per_s": 2.2, "lifetime_ps": 71, "percent_of_heat": 1.3}, {"branch": 3, "at": "q = (2/17, 1/17, 1/7)", "equivalent_wavevectors": 16, "frequency_cm-1": 60, "speed_km_per_s": 4.1, "lifetime_ps": 13, "percent_of_heat": 1.2}, {"branch": 3, "at": "q = (1/17, 1/17, 1/7)", "equivalent_wavevectors": 8, "frequency_cm-1": 46, "speed_km_per_s": 4.6, "lifetime_ps": 17, "percent_of_heat": 1.2}, {"branch": 3, "at": "q = (2/17, 0, 0)", "equivalent_wavevectors": 4, "frequency_cm-1": 44, "speed_km_per_s": 4.0, "lifetime_ps": 46, "percent_of_heat": 1.1}, {"branch": 3, "at": "q = (1/17, 1/17, 0)", "equivalent_wavevectors": 4, "frequency_cm-1": 35, "speed_km_per_s": 4.7, "lifetime_ps": 28, "percent_of_heat": 1.1}], "heat_capacity_weighted_anharmonic_linewidth_percent_of_frequency": 1.2, "cubic_forces_at_classical_thermal_displacements_percent_of_harmonic": 16, "four_phonon_percent_of_heat_carrying_phonons_scattering": 8, "tunnelling_percent_of_conductivity": 2}, "structure": {"cell": {"a": 3.861, "c": 7.91}, "sites": [["V", "2a", 0, 0, 0], ["Pt", "2b", 0, 0, 0.5], ["Pt", "4d", 0, 0.5, 0.25]], "relaxed_in": "r²SCAN", "starting_structure": "a measured one from the Crystallography Open Database"}, "ground_state": {"method": "r²SCAN", "program": "dft", "energy_above_hull_meV_per_atom": 0, "magnetic_order": "antiferromagnetic"}, "notes_on_the_results": {"notes": ["The forces are those of the antiferromagnetic state that was calculated, at 0 K. Its spins then have less symmetry than the crystal, so the fit averages the force constants over their domains, and misses the harmonic forces by 1.9%. Heat that the spins carry is left out, and so is their scattering of phonons. That scattering would lower the lattice's part, above all where the spins are disordered.", "The conductivity would be 9% higher without four-phonon scattering, and 1% lower in the relaxation-time approximation.", "Our own correction for the longest sound waves, which phono3py's mesh samples poorly, gives 7% of the conductivity.", "A separate calculation of its harmonic spectrum, by frozen waves, found no imaginary mode at its own wavevectors."]}, "run_times": {"this_property": ["Drawing of randomly displaced supercells: 1 s on 4 vCPUs (AMD EPYC).", "r²SCAN single point, 74 runs (spin-polarised): from 34 s (32 atoms, 30 k-points) to 3.2 min (40 atoms, 80 k-points) on 16 vCPUs, summing to 96 min.", "phono3py and FourPhonon, phonon Boltzmann transport with three-phonon scattering and randomly sampled four-phonon processes, after a fit of force constants to given forces (4 atoms, 4,046 three-phonon q-points): 3.7 min on 16 vCPUs (AMD EPYC).", "Together these used 27 vCPU-hours."]}}